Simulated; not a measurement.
{"formula": "Sc3CSbN", "space_group": "P-3m1", "property": "electric field gradients and quadrupole couplings", "method": {"name": "r²SCAN", "program": "dft", "known_error": "In our tests on 74 crystals, 83 quadrupole couplings of various elements lay typically 10% from the measured ones, and within 25% four times in five, though small ones can be far off."}, "notes": ["The gradients are for atoms at rest. Vzz is the tensor's principal value of largest size. A coupling is the size of eQVzz/h, for the isotope's tabulated quadrupole moment Q (Stone, IAEA, INDC(NDS)-0833, 2021). A site's number counts its element's sites in the structure's order.", "Spin–orbit coupling is left out, which can move the gradients at and beside Sb. In our tests it moved some heavy elements' by next to nothing, and Bi's in Bi₂Se₃ by over half."], "caution": "Some of these results are doubtful; see the notes after them.", "values": {"sites": {"Sc1": {"Vzz_1e21_V_per_m2": 0.43, "asymmetry": 0.0, "isotope": "45Sc", "quadrupole_coupling_size_MHz": 2.28, "highest_NQR_line_MHz": 0.488}, "Sc2": {"Vzz_1e21_V_per_m2": -1.45, "asymmetry": 0.0, "isotope": "45Sc", "quadrupole_coupling_size_MHz": 7.69, "highest_NQR_line_MHz": 1.65}, "Sc3": {"Vzz_1e21_V_per_m2": 1.04, "asymmetry": 0.0, "isotope": "45Sc", "quadrupole_coupling_size_MHz": 5.53, "highest_NQR_line_MHz": 1.19}, "Sc4": {"Vzz_1e21_V_per_m2": 4.38, "asymmetry": 0.0, "isotope": "45Sc", "quadrupole_coupling_size_MHz": 23.3, "highest_NQR_line_MHz": 4.99}, "C": {"Vzz_1e21_V_per_m2": 0.86, "asymmetry": 0.0}, "Sb": {"Vzz_1e21_V_per_m2": -36.8, "asymmetry": 0.0, "Vzz_axis": "along c", "isotope": "121Sb", "quadrupole_coupling_size_MHz": 483, "highest_NQR_line_MHz": 145}, "N": {"Vzz_1e21_V_per_m2": null}}}, "structure": {"cell": {"a": 3.332, "c": 19.679}, "sites": [["Sc", "1a", 0, 0, 0], ["Sc", "1b", 0, 0, 0.5], ["Sc", "2d", "1/3", "2/3", 0.1235], ["Sc", "2d", "1/3", "2/3", 0.3733], ["C", "2d", "1/3", "2/3", 0.5736], ["Sb", "2c", 0, 0, 0.2425], ["N", "2d", "1/3", "2/3", 0.9329]], "relaxed_in": "r²SCAN", "starting_structure": "a calculated one from the Open Quantum Materials Database"}, "ground_state": {"method": "r²SCAN", "program": "dft", "energy_above_hull_meV_per_atom": 93, "magnetic_order": "none"}, "notes_on_the_results": {"notes": ["In 10²¹ V/m², Vzz comes out as −0.06 (asymmetry 0.00) at N. That isn't given as a value, since it changes much with the k-points.", "By Löwdin's projections, Sb's p orbital along the axis of Vzz holds 1.47 electrons, and the two across it 1.07 each on average. These counts move charge from anions to cations, so they compare only between sites with like neighbours, and to about 0.03 electron. In our tests such counts followed large changes of a gradient, but not always those of about 10%.", "At Sc1, Sc2, Sc3, Sc4 and C, a coarser mesh of k-points may change the gradient by up to a quarter, or by 0.04 × 10²¹ V/m² where it is small."]}, "run_times": {"this_property": ["r²SCAN single point with electric field gradients (12 atoms, 1,444 k-points): 9 s on 16 vCPUs (AMD EPYC).", "r²SCAN single point with electric field gradients (12 atoms, 450 k-points): 13 s on 4 vCPUs (AMD EPYC).", "r²SCAN single point (12 atoms, 450 k-points): 20 s on 4 vCPUs (AMD EPYC).", "Together these used 4.6 vCPU-minutes."]}}